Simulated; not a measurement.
{"formula": "BaCuPu2N4", "space_group": "Cmcm", "property": "electric field gradients and quadrupole couplings", "method": {"name": "r²SCAN", "program": "dft", "known_error": "In our tests on 74 crystals, none a known magnet or with a U, 83 quadrupole couplings lay typically 10% from the measured ones, but small ones can be far off, and in four salts with nearly degenerate d orbitals Fe's Mössbauer splittings were mostly 1.6 to 3 times too large."}, "notes": ["The gradients are for atoms at rest. Vzz is the tensor's principal value of largest size. A coupling is the size of eQVzz/h, for the isotope's tabulated quadrupole moment Q (Stone, IAEA, INDC(NDS)-0833, 2021). A site's number counts its element's sites in the structure's order.", "Spin–orbit coupling is left out, which can move the gradients at and beside Pu. In our tests it moved some heavy elements' by next to nothing, and Bi's in Bi₂Se₃ by over half.", "The gradients are those of the magnetic state, whose order, uneven filling of the orbitals or slight distortion can give a site a gradient or an asymmetry that the structure's symmetry forbids. Where it makes a site's atoms differ, the largest is given. An NQR line leaves out the hyperfine field of that order, which would split it.", "The remaining notes are on the crystal's structure and ground state.", "A partly filled 5f shell has several states in r²SCAN, and a calculation can end in one that is up to 0.1 eV per atom above the lowest, with another gap and another ranking of the magnetic orders. In our tests, r²SCAN's volumes for metals with moments on plutonium ran from 6% too small to 10% too large.", "The ground state's moments on plutonium are the spins alone, without the orbital moments that spin–orbit coupling brings. The real moments on plutonium, and their order, may be quite different, and in many such metals they vanish.", "DFT can miss strong correlation in the 5f bands of plutonium, so the real states at the Fermi level may be quite different.", "r²SCAN can give a metal moments that are too large, or that the real one lacks, and can choose the wrong order."], "caution": "Some of these results are doubtful; see the notes after them.", "values": {"sites": {"Ba": {"Vzz_1e21_V_per_m2": 10.1, "asymmetry": 0.76, "isotope": "137Ba", "quadrupole_coupling_size_MHz": 57.4, "highest_NQR_line_MHz": 31.3}, "Cu": {"Vzz_1e21_V_per_m2": 1.14, "asymmetry": 0.89, "Vzz_axis": "along b", "isotope": "63Cu", "quadrupole_coupling_size_MHz": 6.07, "highest_NQR_line_MHz": 3.42}, "Pu": {"Vzz_1e21_V_per_m2": null}, "N1": {"Vzz_1e21_V_per_m2": 1.89, "asymmetry": 0.13, "isotope": "14N", "quadrupole_coupling_size_MHz": 0.934, "highest_NQR_line_MHz": 0.73}, "N2": {"Vzz_1e21_V_per_m2": 2.39, "asymmetry": 0.75, "isotope": "14N", "quadrupole_coupling_size_MHz": 1.18, "highest_NQR_line_MHz": 1.11}, "N3": {"Vzz_1e21_V_per_m2": 1.46, "asymmetry": 0.81, "isotope": "14N", "quadrupole_coupling_size_MHz": 0.721, "highest_NQR_line_MHz": 0.687}}}, "structure": {"cell": {"a": 3.56, "b": 11.803, "c": 11.585}, "sites": [["Ba", "4c", 0, 0.097, 0.25], ["Cu", "4c", 0, 0.8277, 0.25], ["Pu", "8f", 0, 0.3662, 0.0562], ["N", "4a", 0, 0, 0], ["N", "4c", 0, 0.4162, 0.25], ["N", "8f", 0, 0.2528, 0.5996]], "relaxed_in": "r²SCAN", "starting_structure": "a calculated one from the Alexandria database"}, "ground_state": {"method": "r²SCAN", "program": "dft", "energy_above_hull_meV_per_atom": 0, "magnetic_order": "ferromagnetic"}, "notes_on_the_results": {"notes": ["In 10²¹ V/m², Vzz comes out as +33.8 (asymmetry 0.49) at Pu. That isn't given as a value, since the f shell may be partly filled, and this calculation can't be relied on for which of its orbitals are filled.", "By Löwdin's projections, Cu's d orbitals hold 9.53 electrons, and dxy + dx²−y² − (dxz + dyz)/2 − dz² is −0.09, with z along the axis of Vzz. These counts move charge from anions to cations, so they compare only between sites with like neighbours, and to about 0.03 electron. A positive imbalance makes Vzz more positive, but uneven p orbitals, which aren't counted, often outweigh it.", "At Ba, N1, N2 and N3, a coarser mesh of k-points may change the gradient by up to a quarter, or by 0.04 × 10²¹ V/m² where it is small.", "Where the asymmetry is near 1, Vzz's sign and axis say little.", "The remaining notes are on the crystal's structure and ground state.", "The ground state's bands, in r²SCAN, touch or overlap only slightly, and that functional can close a real gap.", "Spin–orbit coupling takes the ground state's density of states at the Fermi level from 0.18 to 0.29 per eV per atom."]}, "run_times": {"this_property": ["r²SCAN single point with electric field gradients (16 atoms, 768 k-points, spin-polarised): 4.9 min on 32 vCPUs (AMD EPYC).", "r²SCAN single point with electric field gradients (16 atoms, 450 k-points, spin-polarised): 9.4 min on 16 vCPUs (Intel Xeon).", "r²SCAN single point (16 atoms, 450 k-points, spin-polarised): 11 min on 16 vCPUs (Intel Xeon).", "Together these used 8.1 vCPU-hours."]}}